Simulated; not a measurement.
{"series": "BBr3* → BBr2* + Br*, on the clean faces of conductors", "what_changes": "the face", "about": "These values are gathered from the members' own records, and the series may have further members that aren't given here. A pair of members is compared in the methods that have both. The methods disagree on it if two put it in opposite orders, each by more than any stated margin, and it's otherwise too close to tell if one is within that margin. Signs are counted likewise. A percentage is null where the mean size is within the margin. Agreement between methods doesn't show that they're right.", "quantities": [{"quantity": "the barrier, as the rise from the reactants to the highest of them, the top and the products, in eV", "methods_and_checks": ["Plane-wave PAW DFT. rev-vdW-DF2 made the structures and vibrations, from starts that learned potentials proposed, and r²SCAN+rVV10, optB88-vdW and RPBE are single points on those structures. optB88-vdW is close kin to rev-vdW-DF2, so their agreement shows little, and RPBE has no dispersion, so it binds large fragments too weakly. A star marks what is adsorbed. Each fragment is alone in its cell on a clean face, where a film that grows is crowded and rough. Energies are electronic, with no zero-point energy unless they say so. Against 15 barriers of small molecules on Ru, Rh, Ir and NiAl, derived from measurements (three are those of functionals that match molecular beams, one of them RPBE), the mean absolute error was 0.41 eV (46% of the mean size) in rev-vdW-DF2, 0.50 (55%) in r²SCAN+rVV10, 0.35 (39%) in optB88-vdW and 0.16 (18%) in RPBE. On average rev-vdW-DF2 put the 7 from the gas 0.56 eV (77%) too low, the 5 splittings on the surface 0.29 eV (31%) too low and the 3 recombinations 0.28 eV (22%) too high. In rev-vdW-DF2, 29 differences between them of over 0.2 eV (0.87 on average) were 58% off, and 86% had the right sign. So rev-vdW-DF2 missed our pass mark (0.2 eV and 25%, with differences under 50% off and 85% right in sign). RPBE met it. Trends between faces are barely tested. No measured case had a halogen, a precursor or a large ligand, or was on Mo or a silicide."], "members": [{"member": "Mo(110)", "note": "The saddle's mode hardly changes the reacting B–Br distance, so it's mainly another motion, such as a turn, a slide or an approach to the slab.", "rev-vdW-DF2": 0.06, "r²SCAN+rVV10": 0.06, "optB88-vdW": 0.05, "RPBE": 0.12}, {"member": "Mo(111)", "rev-vdW-DF2": 0.01, "r²SCAN+rVV10": 0.01, "optB88-vdW": 0.0, "RPBE": 0.0}, {"member": "W(110)", "note": "The saddle's mode hardly changes the reacting B–Br distance, so it's mainly another motion, such as a turn, a slide or an approach to the slab.", "rev-vdW-DF2": 0.07, "r²SCAN+rVV10": 0.09, "optB88-vdW": 0.06, "RPBE": 0.12}], "agreement": {"margin": 0.05, "all methods but RPBE": {"on_each_member's_sign": {"agree": 1, "disagree": 0, "too_close_to_tell": 2}, "on_each_pair's_order": {"agree": 1, "disagree": 0, "too_close_to_tell": 2}}, "all methods": {"on_each_member's_sign": {"agree": 1, "disagree": 0, "too_close_to_tell": 2}, "on_each_pair's_order": {"agree": 1, "disagree": 0, "too_close_to_tell": 2}}, "r²SCAN+rVV10 against rev-vdW-DF2": {"on_each_member's_sign": {"agree": 2, "disagree": 0, "too_close_to_tell": 1}, "on_each_pair's_order": {"agree": 1, "disagree": 0, "too_close_to_tell": 2}, "mean_difference": 0.00667, "mean_absolute_difference_as_percent_of_the_mean_size": null, "mean_absolute_difference_in_changes_between_members_as_percent_of_their_mean_size": null}, "optB88-vdW against rev-vdW-DF2": {"on_each_member's_sign": {"agree": 1, "disagree": 0, "too_close_to_tell": 2}, "on_each_pair's_order": {"agree": 1, "disagree": 0, "too_close_to_tell": 2}, "mean_difference": -0.01, "mean_absolute_difference_as_percent_of_the_mean_size": null, "mean_absolute_difference_in_changes_between_members_as_percent_of_their_mean_size": null}, "RPBE against rev-vdW-DF2": {"on_each_member's_sign": {"agree": 2, "disagree": 0, "too_close_to_tell": 1}, "on_each_pair's_order": {"agree": 1, "disagree": 0, "too_close_to_tell": 2}, "mean_difference": 0.0333, "mean_absolute_difference_as_percent_of_the_mean_size": null, "mean_absolute_difference_in_changes_between_members_as_percent_of_their_mean_size": null}}}, {"quantity": "the reaction's energy, in eV", "methods_and_checks": ["Plane-wave PAW DFT. rev-vdW-DF2 made the structures and vibrations, from starts that learned potentials proposed, and r²SCAN+rVV10, optB88-vdW and RPBE are single points on those structures. optB88-vdW is close kin to rev-vdW-DF2, so their agreement shows little, and RPBE has no dispersion, so it binds large fragments too weakly. A star marks what is adsorbed. Each fragment is alone in its cell on a clean face, where a film that grows is crowded and rough. Energies are electronic, with no zero-point energy unless they say so. Against 9 binding energies of H, O and small molecules on Ru, Rh and Ir, derived from measurements, the mean absolute error was 0.33 eV (29% of the mean size) in rev-vdW-DF2, 0.49 (43%) in r²SCAN+rVV10, 0.33 (29%) in optB88-vdW and 0.29 (25%) in RPBE. In rev-vdW-DF2, all of them were too strong. RPBE's error is mostly that of NH₃ and two alkanes, which it binds too weakly or not at all. In rev-vdW-DF2, 7 differences between them of over 0.2 eV (0.61 on average) were 25% off, and 100% had the right sign. So rev-vdW-DF2 missed our pass mark (0.2 eV and 25%, with differences under 50% off and 85% right in sign). Trends between faces are barely tested. No measured case had a halogen, a precursor or a large ligand, or was on Mo or a compound."], "members": [{"member": "Mo(111)", "rev-vdW-DF2": -0.75, "r²SCAN+rVV10": -0.82, "optB88-vdW": -0.73, "RPBE": -0.73}, {"member": "W(110)", "rev-vdW-DF2": -3.04, "r²SCAN+rVV10": -3.38, "optB88-vdW": -2.88, "RPBE": -2.57}], "agreement": {"margin": 0.05, "all methods but RPBE": {"on_each_member's_sign": {"agree": 2, "disagree": 0}, "on_each_pair's_order": {"agree": 1, "disagree": 0}}, "all methods": {"on_each_member's_sign": {"agree": 2, "disagree": 0}, "on_each_pair's_order": {"agree": 1, "disagree": 0}}, "r²SCAN+rVV10 against rev-vdW-DF2": {"on_each_member's_sign": {"agree": 2, "disagree": 0}, "on_each_pair's_order": {"agree": 1, "disagree": 0}, "mean_difference": -0.205, "mean_absolute_difference_as_percent_of_the_mean_size": 10.8, "mean_absolute_difference_in_changes_between_members_as_percent_of_their_mean_size": 11.8}, "optB88-vdW against rev-vdW-DF2": {"on_each_member's_sign": {"agree": 2, "disagree": 0}, "on_each_pair's_order": {"agree": 1, "disagree": 0}, "mean_difference": 0.09, "mean_absolute_difference_as_percent_of_the_mean_size": 4.7, "mean_absolute_difference_in_changes_between_members_as_percent_of_their_mean_size": 6.1}, "RPBE against rev-vdW-DF2": {"on_each_member's_sign": {"agree": 2, "disagree": 0}, "on_each_pair's_order": {"agree": 1, "disagree": 0}, "mean_difference": 0.245, "mean_absolute_difference_as_percent_of_the_mean_size": 12.9, "mean_absolute_difference_in_changes_between_members_as_percent_of_their_mean_size": 19.7}}}]}